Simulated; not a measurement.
{"material": "NbPt₂ on Ge(110)", "family": "metallic compounds on silicon and germanium", "design": {"semiconductor": "Ge", "face": "(110)", "contact": "NbPt2"}, "name": "NbPt₂ on Ge(110)", "semiconductor": "Ge", "semiconductor_face": "(110)", "contact": "NbPt2", "contact_structure": "relaxed from COD 1523673", "contact_space_group": "Immm", "spin": "none, so any magnetic order is left out", "terminating_element": null, "segregated_element": null, "method": "Periodic cells of alternating semiconductor and contact, each with two interfaces and its own orientation of the contact, which takes the strain. The learned potential PET-MAD chose each cell's endings and arrangement. Our DFT code then relaxed all but the semiconductor's middle in r²SCAN (PAW, 480 eV). A barrier joins r²SCAN's Fermi level to the bulk's HSE06 band edges through the electrostatic potential in that middle, with spin–orbit coupling in the valence edge. It and the interface energy are means of the cell's two interfaces. The interface energy is against the bulk semiconductor and the strained contact, whose strain energy is the learned potential's, at the chemical potentials given, which are in the middle of any range that is left free, and against the pure element for any added atoms. That with no reservoir has each cell at the potentials that favour it least, of those that the two crystals allow. A relaxation has settled once its forces are under 0.12 eV/Å and the next step promises under 0.03 eV, or once they are under 0.35 eV/Å and two steps have gained under 0.03 eV.", "check_against_measurements": {"summary": "This method failed its comparison with measurements on such contacts. Against published barriers of 12 compound contacts on Si and Ge, half of them sputtered nitrides and most with one reading, it was 0.30 eV off (root mean square). The difference between two contacts was 0.36 eV off, which is worse than the 0.26 eV of predicting none, and had the right sign in only 7 of 18 pairs that differ by 0.2 eV or more. Three of the nitrides, including the worst miss, had an amorphous layer at the interface, which the calculation lacks, but it fails without them too. SiGe and interface energies are unchecked. So these values are this method's, and aren't known to be a real contact's.", "properties": {}}, "known_limit": "In the comparison with measurements, six of the seven contacts on Ge whose electron barriers were calculated under 0.35 eV measure 0.49 to 0.60 eV. So a low calculated electron barrier on Ge, or a high one for holes, is probably not a real contact's.", "notes": ["every interface is clean and at 0 K; the search lets the outer 3 to 4 Å of each crystal mix, which for a reactive metal can take up most or all of the contact, as that may be only 11 Å thick", "the search is short and can miss the lowest arrangement, and the barriers have no image lowering or band bending", "the k-mesh is shifted to leave out the zone's centre, so states at a band's very edge aren't sampled; a negative barrier means that the Fermi level lies in the band, and its size is rough", "VASP supplied the band edges' small steps from the k-mesh to the true extrema, and the spin–orbit shift"], "caution": "Some of these results are doubtful; see the notes after them.", "electron_barrier_eV": 0.75, "hole_barrier_eV": -0.09, "hse06_band_gap_eV": 0.65, "interface_energy_J_per_m2": 0.63, "interface_energy_with_no_reservoir_J_per_m2": 1.31, "values_are": "means over the cells", "cells_without_a_result": 0, "barrier_standard_error_eV": 0.1, "barrier_standard_error_is": "from the 0.14 eV by which such a contact's cells usually scatter", "chemical_potentials_against_the_elements_eV": {"Ge": 0.0, "Nb": -1.16, "Pt": -0.58}, "cells": [{"contact_face": "(001)", "contact_strains_percent": [1.1, 1.1], "area_angstrom2": 45.6, "formula": "Ge51Nb12Pt30", "electron_barrier_eV": 0.76, "hole_barrier_eV": -0.11, "interface_energy_J_per_m2": 0.51, "rough_electron_barriers_at_the_semiconductors_upper_and_lower_faces_from_the_field_in_its_middle_eV": [0.86, 0.66], "k_mesh": [4, 4, 1], "largest_force_eV_per_angstrom": 0.095, "relaxation_settled": true, "thickest_mixed_layer_angstrom": 2.9, "contact_atoms": 42, "contact_atoms_over_3.6_angstrom_from_the_semiconductors": 22, "structure_from_the_learned_potential": {"lattice_angstrom": [[4.013, 5.676, 0.0], [-4.013, 5.676, 0.0], [2.047, -0.199, 39.895]], "species": ["Nb", "Nb", "Nb", "Nb", "Pt", "Pt", "Pt", "Pt", "Ge", "Ge", "Pt", "Pt", "Ge", "Ge", "Ge", "Ge", "Ge", "Ge", "Ge", "Ge", "Ge", "Ge", "Ge", "Ge", "Ge", "Ge", "Ge", "Ge", "Ge", "Ge", "Ge", "Ge", "Ge", "Ge", "Ge", "Ge", "Ge", "Ge", "Ge", "Ge", "Ge", "Ge", "Ge", "Ge", "Ge", "Ge", "Ge", "Ge", "Ge", "Ge", "Ge", "Ge", "Ge", "Ge", "Ge", "Ge", "Ge", "Pt", "Ge", "Pt", "Ge", "Pt", "Pt", "Ge", "Ge", "Pt", "Pt", "Pt", "Pt", "Nb", "Nb", "Nb", "Nb", "Pt", "Pt", "Pt", "Pt", "Pt", "Pt", "Pt", "Pt", "Nb", "Nb", "Nb", "Nb", "Pt", "Pt", "Pt", "Pt", "Pt", "Pt", "Pt", "Pt"], "cartesian_positions_angstrom": [[-2.01, 6.841, -15.774], [-2.009, 3.927, -15.618], [2.003, 4.04, -15.608], [2.005, 6.834, -15.562], [-0.078, 8.261, -14.225], [0.079, 2.584, -14.222], [0.136, 11.084, -14.181], [-0.143, 5.409, -14.179], [-2.012, 6.571, -13.014], [2.002, 5.592, -12.943], [2.004, 8.007, -12.356], [2.009, 3.191, -12.156], [0.328, 9.739, -11.931], [-0.327, 4.061, -11.933], [2.006, 7.004, -10.136], [-2.005, 7.266, -10.15], [-0.096, 5.676, -10.004], [-3.917, 5.678, -10.004], [2.008, 8.449, -8.079], [2.009, 2.873, -8.03], [-0.033, 4.251, -8.02], [0.038, 9.926, -8.02], [-2.007, 7.095, -6.02], [2.007, 7.095, -6.02], [-4.013, 5.676, -6.02], [0.0, 5.676, -6.02], [0.0, 9.932, -4.013], [0.0, 4.257, -4.013], [-2.007, 8.514, -4.013], [-2.007, 2.838, -4.013], [-2.007, 7.095, -2.007], [2.007, 7.095, -2.007], [-4.013, 5.676, -2.007], [0.0, 5.676, -2.007], [0.0, 9.932, 0.0], [0.0, 4.257, 0.0], [-2.007, 8.514, 0.0], [-2.007, 2.838, 0.0], [-2.007, 7.095, 2.007], [2.007, 7.095, 2.007], [-4.013, 5.676, 2.007], [0.0, 5.676, 2.007], [0.0, 9.932, 4.013], [0.0, 4.257, 4.013], [-2.007, 8.514, 4.013], [-2.007, 2.838, 4.013], [-2.007, 7.095, 6.02], [2.007, 7.095, 6.02], [-4.013, 5.676, 6.02], [0.0, 5.676, 6.02], [-2.048, 2.866, 7.978], [2.038, 2.877, 7.972], [0.001, 10.033, 8.093], [-0.012, 4.27, 8.144], [1.769, 6.988, 9.872], [-1.789, 7.152, 9.982], [0.007, 0.269, 10.117], [-0.035, 5.334, 10.335], [1.91, 3.754, 11.36], [0.224, 7.934, 11.541], [-1.922, 3.95, 11.521], [-0.078, 10.506, 12.306], [0.054, 3.786, 12.928], [0.043, 6.296, 13.239], [0.055, 1.33, 13.236], [-1.877, 8.067, 14.352], [-2.03, 5.197, 14.373], [1.99, 8.054, 14.371], [2.069, 5.204, 14.427], [0.034, 3.79, 15.792], [0.038, 9.496, 15.86], [0.036, 0.945, 15.915], [0.031, 6.664, 15.922], [-1.98, 8.071, 17.192], [2.034, 5.215, 17.21], [2.049, 8.07, 17.197], [-1.96, 5.215, 17.193], [0.035, 3.806, 18.67], [0.034, 6.646, 18.668], [0.036, 9.479, 18.656], [0.038, 0.96, 18.682], [-1.976, 5.214, 20.058], [-1.98, 8.064, 20.052], [2.05, 5.216, 20.062], [2.053, 8.061, 20.052], [0.037, 3.811, 21.47], [0.036, 6.639, 21.428], [0.038, 9.468, 21.463], [0.038, 0.96, 21.474], [-1.98, 5.213, 22.917], [-1.98, 8.059, 22.901], [2.054, 5.214, 22.919], [2.054, 8.059, 22.902]]}, "structure_relaxed_in_r2scan": {"lattice_angstrom": [[4.013, 5.676, 0.0], [-4.013, 5.676, 0.0], [2.032, -0.283, 39.815]], "species": ["Nb", "Nb", "Nb", "Nb", "Pt", "Pt", "Pt", "Pt", "Ge", "Ge", "Pt", "Pt", "Ge", "Ge", "Ge", "Ge", "Ge", "Ge", "Ge", "Ge", "Ge", "Ge", "Ge", "Ge", "Ge", "Ge", "Ge", "Ge", "Ge", "Ge", "Ge", "Ge", "Ge", "Ge", "Ge", "Ge", "Ge", "Ge", "Ge", "Ge", "Ge", "Ge", "Ge", "Ge", "Ge", "Ge", "Ge", "Ge", "Ge", "Ge", "Ge", "Ge", "Ge", "Ge", "Ge", "Ge", "Ge", "Pt", "Ge", "Pt", "Ge", "Pt", "Pt", "Ge", "Ge", "Pt", "Pt", "Pt", "Pt", "Nb", "Nb", "Nb", "Nb", "Pt", "Pt", "Pt", "Pt", "Pt", "Pt", "Pt", "Pt", "Nb", "Nb", "Nb", "Nb", "Pt", "Pt", "Pt", "Pt", "Pt", "Pt", "Pt", "Pt"], "cartesian_positions_angstrom": [[-2.006, 6.908, -15.805], [-2.006, 3.982, -15.669], [2.007, 4.118, -15.69], [2.008, 6.903, -15.56], [-0.077, 8.342, -14.245], [0.079, 2.666, -14.246], [0.144, 11.135, -14.171], [-0.143, 5.461, -14.171], [-2.007, 6.666, -13.093], [2.007, 5.613, -12.949], [2.008, 8.086, -12.34], [2.008, 3.158, -12.096], [0.294, 9.785, -11.942], [-0.292, 4.109, -11.943], [2.007, 7.039, -10.144], [-2.006, 7.278, -10.114], [-0.087, 5.687, -9.998], [-3.924, 5.688, -9.999], [2.006, 8.452, -8.067], [2.007, 2.892, -8.006], [-0.037, 4.256, -8.007], [0.037, 9.933, -8.008], [-2.007, 7.095, -6.02], [2.007, 7.095, -6.02], [-4.013, 5.676, -6.02], [0.0, 5.676, -6.02], [0.0, 9.932, -4.013], [0.0, 4.257, -4.013], [-2.007, 8.514, -4.013], [-2.007, 2.838, -4.013], [-2.007, 7.095, -2.007], [2.007, 7.095, -2.007], [-4.013, 5.676, -2.007], [0.0, 5.676, -2.007], [0.0, 9.932, 0.0], [0.0, 4.257, 0.0], [-2.007, 8.514, 0.0], [-2.007, 2.838, 0.0], [-2.007, 7.095, 2.007], [2.007, 7.095, 2.007], [-4.013, 5.676, 2.007], [0.0, 5.676, 2.007], [0.0, 9.932, 4.013], [0.0, 4.257, 4.013], [-2.007, 8.514, 4.013], [-2.007, 2.838, 4.013], [-2.007, 7.095, 6.02], [2.007, 7.095, 6.02], [-4.013, 5.676, 6.02], [0.0, 5.676, 6.02], [-2.059, 2.882, 7.972], [2.061, 2.877, 7.981], [0.005, 10.054, 8.081], [0.002, 4.23, 8.081], [1.75, 7.009, 9.886], [-1.745, 7.044, 9.932], [-0.006, 0.319, 10.071], [-0.008, 5.276, 10.281], [1.94, 3.833, 11.391], [0.06, 7.904, 11.549], [-1.917, 3.871, 11.449], [-0.009, 10.524, 12.23], [0.029, 3.743, 12.914], [0.03, 6.246, 13.188], [0.034, 1.303, 13.21], [-1.793, 8.101, 14.263], [-2.068, 5.198, 14.296], [1.881, 8.097, 14.285], [2.099, 5.195, 14.312], [0.026, 3.776, 15.684], [0.027, 9.474, 15.802], [0.022, 0.934, 15.842], [0.027, 6.639, 15.865], [-2.005, 8.056, 17.107], [2.017, 5.204, 17.123], [2.055, 8.055, 17.118], [-1.964, 5.208, 17.115], [0.026, 3.786, 18.58], [0.025, 6.651, 18.566], [0.027, 9.46, 18.563], [0.027, 0.937, 18.592], [-1.985, 5.206, 19.963], [-2.003, 8.042, 19.959], [2.038, 5.207, 19.964], [2.055, 8.042, 19.961], [0.027, 3.806, 21.384], [0.026, 6.636, 21.328], [0.026, 9.446, 21.366], [0.026, 0.93, 21.394], [-1.981, 5.196, 22.823], [-1.99, 8.04, 22.795], [2.035, 5.198, 22.824], [2.043, 8.04, 22.797]]}}, {"contact_face": "(001)", "contact_strains_percent": [1.1, 1.1], "area_angstrom2": 68.3, "formula": "Ge77Nb18Pt47", "electron_barrier_eV": 0.73, "hole_barrier_eV": -0.08, "interface_energy_J_per_m2": 0.76, "k_mesh": [4, 4, 1], "largest_force_eV_per_angstrom": 0.118, "relaxation_settled": true, "thickest_mixed_layer_angstrom": 2.7, "contact_atoms": 65, "contact_atoms_over_3.6_angstrom_from_the_semiconductors": 34, "structure_from_the_learned_potential": {"lattice_angstrom": [[4.013, 5.676, 0.0], [-8.027, 5.676, 0.0], [-5.184, 0.774, 40.453]], "species": ["Nb", "Nb", "Nb", "Nb", "Nb", "Nb", "Pt", "Pt", "Pt", "Pt", "Pt", "Pt", "Ge", "Ge", "Ge", "Pt", "Pt", "Pt", "Ge", "Ge", "Ge", "Pt", "Pt", "Pt", "Ge", "Ge", "Ge", "Ge", "Ge", "Ge", "Ge", "Ge", "Ge", "Ge", "Ge", "Ge", "Ge", "Ge", "Ge", "Ge", "Ge", "Ge", "Ge", "Ge", "Ge", "Ge", "Ge", "Ge", "Ge", "Ge", "Ge", "Ge", "Ge", "Ge", "Ge", "Ge", "Ge", "Ge", "Ge", "Ge", "Ge", "Ge", "Ge", "Ge", "Ge", "Ge", "Ge", "Ge", "Ge", "Ge", "Ge", "Ge", "Ge", "Ge", "Ge", "Ge", "Ge", "Ge", "Ge", "Ge", "Ge", "Ge", "Ge", "Ge", "Ge", "Ge", "Ge", "Ge", "Ge", "Pt", "Pt", "Pt", "Pt", "Ge", "Ge", "Pt", "Ge", "Ge", "Ge", "Ge", "Pt", "Pt", "Pt", "Pt", "Pt", "Pt", "Nb", "Nb", "Nb", "Nb", "Nb", "Nb", "Pt", "Pt", "Pt", "Pt", "Pt", "Pt", "Pt", "Pt", "Pt", "Pt", "Pt", "Pt", "Nb", "Nb", "Nb", "Nb", "Nb", "Nb", "Pt", "Pt", "Pt", "Pt", "Pt", "Pt", "Pt", "Pt", "Pt", "Pt", "Pt", "Pt"], "cartesian_positions_angstrom": [[-5.285, 7.052, -16.256], [-2.598, 7.952, -16.241], [-1.23, 4.211, -16.252], [1.458, 5.106, -16.154], [-3.934, 3.253, -16.102], [0.088, 0.412, -16.119], [-1.896, 1.886, -14.791], [-4.597, 9.386, -14.74], [0.802, 2.791, -14.706], [-5.951, 4.594, -14.7], [-0.523, 6.463, -14.662], [-3.309, 5.688, -14.691], [-5.568, 6.765, -13.501], [-2.314, 7.91, -13.479], [-1.633, 4.22, -13.526], [0.034, 0.42, -13.222], [-3.99, 3.221, -13.106], [0.609, 4.662, -12.514], [1.486, 6.962, -12.502], [-4.95, 9.67, -12.243], [0.312, 2.358, -11.667], [-4.08, 7.263, -11.596], [-2.306, 9.588, -11.539], [-1.861, 3.447, -11.114], [-4.076, 4.833, -10.895], [-0.302, 5.556, -10.289], [-2.036, 7.495, -10.189], [-6.008, 7.241, -10.041], [-3.679, 11.082, -9.991], [2.059, 6.803, -9.873], [-4.024, 4.363, -8.22], [-2.053, 2.852, -8.066], [-0.06, 4.307, -8.082], [1.981, 2.904, -7.995], [-1.94, 8.516, -7.966], [-3.964, 9.85, -7.917], [-2.007, 7.095, -6.02], [-6.02, 7.095, -6.02], [2.007, 7.095, -6.02], [-4.013, 5.676, -6.02], [-8.027, 5.676, -6.02], [0.0, 5.676, -6.02], [-4.013, 4.257, -4.013], [-4.013, 9.932, -4.013], [0.0, 4.257, -4.013], [-2.007, 8.514, -4.013], [-6.02, 8.514, -4.013], [-2.007, 2.838, -4.013], [-2.007, 7.095, -2.007], [-6.02, 7.095, -2.007], [2.007, 7.095, -2.007], [-4.013, 5.676, -2.007], [-8.027, 5.676, -2.007], [0.0, 5.676, -2.007], [-4.013, 4.257, 0.0], [-4.013, 9.932, 0.0], [0.0, 4.257, 0.0], [-2.007, 8.514, 0.0], [-6.02, 8.514, 0.0], [-2.007, 2.838, 0.0], [-2.007, 7.095, 2.007], [-6.02, 7.095, 2.007], [2.007, 7.095, 2.007], [-4.013, 5.676, 2.007], [-8.027, 5.676, 2.007], [0.0, 5.676, 2.007], [-4.013, 4.257, 4.013], [-4.013, 9.932, 4.013], [0.0, 4.257, 4.013], [-2.007, 8.514, 4.013], [-6.02, 8.514, 4.013], [-2.007, 2.838, 4.013], [-2.007, 7.095, 6.02], [-6.02, 7.095, 6.02], [2.007, 7.095, 6.02], [-4.013, 5.676, 6.02], [-8.027, 5.676, 6.02], [0.0, 5.676, 6.02], [-2.086, 2.97, 7.873], [2.004, 2.844, 7.969], [-3.958, 9.843, 7.986], [-0.014, 4.237, 7.997], [-1.899, 8.506, 8.068], [-4.033, 4.484, 8.313], [-1.841, 1.476, 9.743], [-6.068, 7.072, 9.92], [-3.985, 11.203, 10.022], [-1.975, 6.985, 10.078], [-0.154, 4.658, 10.446], [-4.033, 5.793, 10.567], [1.77, 3.395, 11.404], [0.178, 7.041, 11.234], [-1.249, 2.783, 11.791], [-3.306, 3.982, 12.15], [-4.251, 7.64, 12.226], [-3.87, 10.13, 12.266], [2.111, 5.87, 12.452], [-5.658, 5.186, 12.85], [-1.144, 6.829, 13.3], [0.502, 3.142, 13.43], [-1.792, 4.494, 14.317], [-0.446, 0.782, 14.397], [-3.051, 8.223, 14.347], [-4.417, 3.549, 14.395], [-5.702, 7.235, 14.356], [0.885, 5.463, 14.534], [-5.079, 9.714, 15.825], [-6.444, 4.964, 15.82], [-3.736, 5.894, 15.827], [-2.423, 2.134, 15.904], [-1.084, 6.863, 15.958], [0.284, 3.08, 16.003], [-1.752, 4.493, 17.21], [-5.74, 7.316, 17.185], [-4.429, 3.567, 17.208], [0.936, 5.447, 17.284], [-0.4, 0.692, 17.212], [-3.096, 8.293, 17.172], [-2.412, 2.141, 18.666], [-6.427, 4.968, 18.648], [-1.079, 6.878, 18.704], [0.264, 3.062, 18.714], [-5.088, 9.68, 18.657], [-3.744, 5.928, 18.656], [0.931, 5.439, 20.099], [-3.087, 8.283, 20.07], [-1.743, 4.509, 20.074], [-0.417, 0.689, 20.068], [-5.75, 7.326, 20.072], [-4.422, 3.566, 20.065], [-2.411, 2.133, 21.448], [-6.431, 4.972, 21.444], [-1.072, 6.872, 21.478], [0.264, 3.058, 21.47], [-5.092, 9.687, 21.468], [-3.757, 5.916, 21.473], [0.925, 5.435, 22.942], [-3.081, 8.272, 22.912], [-1.743, 4.512, 22.902], [-0.419, 0.689, 22.93], [-5.742, 7.341, 22.958], [-4.428, 3.555, 22.919]]}, "structure_relaxed_in_r2scan": {"lattice_angstrom": [[4.013, 5.676, 0.0], [-8.027, 5.676, 0.0], [-5.2, 0.751, 40.423]], "species": ["Nb", "Nb", "Nb", "Nb", "Nb", "Nb", "Pt", "Pt", "Pt", "Pt", "Pt", "Pt", "Ge", "Ge", "Ge", "Pt", "Pt", "Pt", "Ge", "Ge", "Ge", "Pt", "Pt", "Pt", "Ge", "Ge", "Ge", "Ge", "Ge", "Ge", "Ge", "Ge", "Ge", "Ge", "Ge", "Ge", "Ge", "Ge", "Ge", "Ge", "Ge", "Ge", "Ge", "Ge", "Ge", "Ge", "Ge", "Ge", "Ge", "Ge", "Ge", "Ge", "Ge", "Ge", "Ge", "Ge", "Ge", "Ge", "Ge", "Ge", "Ge", "Ge", "Ge", "Ge", "Ge", "Ge", "Ge", "Ge", "Ge", "Ge", "Ge", "Ge", "Ge", "Ge", "Ge", "Ge", "Ge", "Ge", "Ge", "Ge", "Ge", "Ge", "Ge", "Ge", "Ge", "Ge", "Ge", "Ge", "Ge", "Pt", "Pt", "Pt", "Pt", "Ge", "Ge", "Pt", "Ge", "Ge", "Ge", "Ge", "Pt", "Pt", "Pt", "Pt", "Pt", "Pt", "Nb", "Nb", "Nb", "Nb", "Nb", "Nb", "Pt", "Pt", "Pt", "Pt", "Pt", "Pt", "Pt", "Pt", "Pt", "Pt", "Pt", "Pt", "Nb", "Nb", "Nb", "Nb", "Nb", "Nb", "Pt", "Pt", "Pt", "Pt", "Pt", "Pt", "Pt", "Pt", "Pt", "Pt", "Pt", "Pt"], "cartesian_positions_angstrom": [[-5.301, 7.105, -16.276], [-2.574, 8.04, -16.285], [-1.232, 4.287, -16.266], [1.481, 5.168, -16.186], [-3.911, 3.328, -16.103], [0.063, 0.481, -16.128], [-1.906, 1.94, -14.825], [-4.618, 9.469, -14.793], [0.789, 2.887, -14.707], [-5.961, 4.624, -14.734], [-0.476, 6.54, -14.726], [-3.314, 5.885, -14.647], [-5.55, 6.81, -13.513], [-2.304, 7.953, -13.501], [-1.611, 4.324, -13.556], [0.038, 0.427, -13.292], [-3.978, 3.277, -13.184], [0.487, 4.687, -12.319], [1.493, 6.897, -12.585], [-5.026, 9.676, -12.317], [0.316, 2.315, -11.7], [-4.066, 7.087, -11.568], [-2.452, 9.533, -11.598], [-1.924, 3.234, -11.239], [-4.163, 4.682, -10.876], [-0.07, 5.773, -10.144], [-2.064, 7.457, -10.188], [-5.998, 7.219, -10.058], [-3.679, 11.088, -9.97], [2.155, 6.887, -9.777], [-4.035, 4.321, -8.207], [-2.019, 2.882, -7.974], [-0.037, 4.314, -8.077], [1.998, 2.89, -8.011], [-1.963, 8.498, -7.961], [-3.966, 9.856, -7.912], [-2.007, 7.095, -6.02], [-6.02, 7.095, -6.02], [2.007, 7.095, -6.02], [-4.013, 5.676, -6.02], [-8.027, 5.676, -6.02], [0.0, 5.676, -6.02], [-4.013, 4.257, -4.013], [-4.013, 9.932, -4.013], [0.0, 4.257, -4.013], [-2.007, 8.514, -4.013], [-6.02, 8.514, -4.013], [-2.007, 2.838, -4.013], [-2.007, 7.095, -2.007], [-6.02, 7.095, -2.007], [2.007, 7.095, -2.007], [-4.013, 5.676, -2.007], [-8.027, 5.676, -2.007], [0.0, 5.676, -2.007], [-4.013, 4.257, 0.0], [-4.013, 9.932, 0.0], [0.0, 4.257, 0.0], [-2.007, 8.514, 0.0], [-6.02, 8.514, 0.0], [-2.007, 2.838, 0.0], [-2.007, 7.095, 2.007], [-6.02, 7.095, 2.007], [2.007, 7.095, 2.007], [-4.013, 5.676, 2.007], [-8.027, 5.676, 2.007], [0.0, 5.676, 2.007], [-4.013, 4.257, 4.013], [-4.013, 9.932, 4.013], [0.0, 4.257, 4.013], [-2.007, 8.514, 4.013], [-6.02, 8.514, 4.013], [-2.007, 2.838, 4.013], [-2.007, 7.095, 6.02], [-6.02, 7.095, 6.02], [2.007, 7.095, 6.02], [-4.013, 5.676, 6.02], [-8.027, 5.676, 6.02], [0.0, 5.676, 6.02], [-2.101, 2.994, 7.863], [2.036, 2.848, 7.95], [-3.944, 9.856, 7.994], [0.01, 4.211, 7.954], [-1.893, 8.483, 8.086], [-4.058, 4.499, 8.333], [-1.813, 1.491, 9.738], [-6.07, 7.131, 9.936], [-3.953, 11.227, 10.016], [-1.955, 6.812, 10.044], [-0.288, 4.777, 10.331], [-4.09, 5.789, 10.609], [1.738, 3.574, 11.286], [0.188, 7.2, 11.168], [-1.232, 2.844, 11.771], [-3.356, 3.936, 12.137], [-4.338, 7.746, 12.183], [-3.835, 10.191, 12.257], [2.126, 5.931, 12.388], [-5.654, 5.276, 12.812], [-1.043, 7.011, 13.265], [0.579, 3.191, 13.333], [-1.776, 4.461, 14.353], [-0.448, 0.844, 14.379], [-3.088, 8.304, 14.347], [-4.438, 3.631, 14.405], [-5.711, 7.32, 14.361], [0.886, 5.522, 14.478], [-5.11, 9.761, 15.816], [-6.471, 5.008, 15.791], [-3.762, 5.949, 15.831], [-2.453, 2.19, 15.847], [-1.101, 6.9, 15.896], [0.256, 3.135, 15.943], [-1.774, 4.541, 17.184], [-5.767, 7.365, 17.169], [-4.453, 3.623, 17.189], [0.916, 5.492, 17.24], [-0.424, 0.744, 17.18], [-3.118, 8.333, 17.155], [-2.432, 2.188, 18.618], [-6.451, 5.013, 18.611], [-1.104, 6.921, 18.657], [0.242, 3.106, 18.645], [-5.105, 9.728, 18.622], [-3.771, 5.97, 18.621], [0.901, 5.487, 20.049], [-3.1, 8.327, 20.028], [-1.762, 4.548, 20.026], [-0.439, 0.74, 20.026], [-5.776, 7.373, 20.037], [-4.442, 3.602, 20.039], [-2.428, 2.176, 21.407], [-6.45, 5.017, 21.407], [-1.093, 6.912, 21.432], [0.241, 3.107, 21.416], [-5.113, 9.744, 21.426], [-3.774, 5.956, 21.435], [0.919, 5.492, 22.893], [-3.108, 8.308, 22.862], [-1.749, 4.55, 22.854], [-0.431, 0.738, 22.903], [-5.777, 7.39, 22.891], [-4.45, 3.59, 22.881]]}}], "notes_on_the_results": {"notes": ["at hole barriers under 0.02 eV the Fermi level is inside r²SCAN's own valence band, whose holes may hold the barrier up", "in all of its cells the two crystals have mixed, so the interface isn't abrupt: the barrier there is that of the mixed layer found, and not of the contact's own crystal and face, and the interface energy includes the heat of that reaction, as far as this thin cell and short search let it go", "the search could add or remove atoms at the chemical potentials given, as if from a reservoir, and the interface energy includes what that gained; had the two crystals been their only source, with pure elements left over, the same cells would give 1.31 J/m², or less if those elements reacted in turn"]}, "run_times": ["structure search with the learned potential PET-MAD, 2 runs (93 to 142 atoms): 589 to 895 s each on 16 vCPUs (AMD EPYC).", "r²SCAN relaxation in our DFT code, 2 runs (93 to 142 atoms): 179 to 497 s each on 16 vCPUs (AMD EPYC, Intel Xeon).", "r²SCAN single point in our DFT code (93 atoms): 269 s on 16 vCPUs (AMD EPYC).", "r²SCAN single point in our DFT code (142 atoms): 178 s on 60 vCPUs (Intel Xeon)."]}